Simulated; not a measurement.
{"formula": "Ag2ZnSiS4", "space_group": "Pc", "property": "vacancy", "of": {"defect": "Zn vacancy", "charge": 0}, "method": {"name": "r²SCAN supercell, relaxed in a fixed cell", "program": "dft", "known_error": "In 25 pure metals the vacancy's energy was 0.3 eV from the measured one on average and up to 1.1 eV off, and five vacancies other than O's in compounds with a gap were 0.2 to 1.1 eV too low; no alloy or metallic compound was checked, and of magnetic compounds only two oxides, whose O vacancies were 0.3 and 0.9 eV too high."}, "notes": ["Those differ slightly, which adds to the error of any difference between the runs, and can by itself fail a check.", "It is in a supercell of 64 atoms that repeats every 12.1 Å.", "In the compound the chemical potential of Zn is at most its element's, and wherever it is lower, the vacancy costs less by as much.", "A hybrid might put the form with bonded anions lowest, since a functional without exact exchange favours holes that are spread out. HSE with 34.5% exact exchange and spin–orbit coupling puts the Te–Te pair of CdTe's Cd vacancy 0.52 eV under the tetrahedral form (Kavanagh et al., arXiv:2103.00984).", "This functional tends to spread holes that may really be localised, with a distortion and a deep level, and no starting structure was made to localise a single one.", "Only the neutral defect was calculated, though in a crystal with a gap a charged one may cost less.", "The remaining notes are on the crystal's structure and ground state.", "r²SCAN puts Cu's and Ag's filled d levels too high, so such a compound's gap is typically 0.6 to 1.1 eV too narrow, and can close."], "values": {"formation_energy_with_its_atom_put_in_its_element_eV": 3.59, "the_same_with_no_atom_moved_eV": 3.92, "element_as": "hcp Zn (space group P6_3/mmc)", "change_of_net_moment_muB": null}, "structure": {"cell": {"a": 6.427, "b": 6.553, "c": 10.163, "beta": 128.8}, "sites": [["Ag", "2a", 0, 0.1536, 0], ["Ag", "2a", 0.234, 0.3205, 0.7475], ["Zn", "2a", 0.7418, 0.3142, 0.242], ["Si", "2a", 0.4979, 0.184, 0.4951], ["S", "2a", 0.1529, 0.1994, 0.4816], ["S", "2a", 0.4096, 0.3156, 0.2733], ["S", "2a", 0.6124, 0.1265, 0.0075], ["S", "2a", 0.8166, 0.3406, 0.7188]], "relaxed_in": "r²SCAN", "starting_structure": "a calculated one from the Materials Project"}, "ground_state": {"method": "r²SCAN", "program": "dft", "energy_above_hull_meV_per_atom": 0, "magnetic_order": "none"}, "notes_on_the_results": {"notes": ["Relaxing moves the nearest atoms: 4 S by up to 0.17 Å inwards. The only distance that shortens by 0.4 Å or more, to under 3.6 Å, is Ag–Ag, from 3.67 to 3.24 Å.", "It has a moment of 1.70 μB. This cell's electrons don't divide between the spins in whole numbers, as a lone defect's would, so its moment is unsure. The crystal's gap in r²SCAN is 2.25 eV, and the vacancy leaves 2.0 holes in the valence band or near it.", "A learned potential (PET-OMat) gave DFT its first guess, and found no other low minimum by pushing the atoms around this vacancy. Four further starting structures for DFT had a new bond between two of the vacancy's anions. Those gave no clearly lower form. Also relaxed: the same site from a starting structure with bonded anions, 0.32 eV higher (its largest move is S's 0.87 Å and its shortest new contact is S–S at 2.15 Å); the same site from a starting structure with bonded anions, 0.87 eV higher (its largest move is S's 1.21 Å and its shortest new contact is S–S at 2.10 Å)."]}, "run_times": {"this_property": ["The learned potential PET-OMat, relaxations of a supercell with a vacancy (63 atoms, 1 defect position): 46 s on 16 vCPUs (AMD EPYC).", "r²SCAN relaxation in a fixed cell, 9 runs (4 k-points): from 31 s (64 atoms, 5 steps) to 52 s (63 atoms, 9 steps) on 16 vCPUs (AMD EPYC), summing to 6.6 min.", "r²SCAN single point, 11 runs (63 atoms, spin-polarised): from 29 s (4 k-points) to 96 s (16 k-points) on 16 vCPUs (AMD EPYC), summing to 7.4 min.", "r²SCAN single point, 2 runs (16 atoms): 10 s (16 k-points) and 20 s (64 k-points) on 4 vCPUs (AMD EPYC).", "r²SCAN single point (63 atoms, 4 k-points, spin-polarised): 1.7 min on 16 vCPUs (AMD EPYC).", "Together these used 4.4 vCPU-hours.", "Its runs, timed or not, include those on the perfect crystal, but not any shared ones behind its element's energy."]}}